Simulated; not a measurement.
{"formula": "Pb2CuPuS5", "space_group": "Cmc2_1", "property": "plasma frequency and Fermi velocity", "method": {"name": "r²SCAN", "program": "The DFT code and BoltzTraP2 26.3.1", "known_error": "In our tests on 28 metals, its plasma frequencies missed the measured ones by 13% in the median and were mostly too high, most of all in the magnets Fe and FeSn, at 1.7 and 2.6 times the measured."}, "notes": ["BoltzTraP2 interpolated the bands from 389 irreducible k-points. The sums over the Fermi surface are at 300 K, without spin–orbit coupling. The plasma frequency is Drude's, unscreened. All electrons are taken to have one mean free path λ, which isn't calculated. Correlations that make electrons heavier are left out.", "In reality an actinide's 5f bands are much changed by spin–orbit coupling and by correlation, which are left out, so these figures are only a rough guide wherever those bands reach the Fermi level.", "These are the figures of the magnetic order that is given, and can change much with that order.", "The remaining notes are on the crystal's structure and ground state.", "A partly filled 5f shell has several states in r²SCAN, and a calculation can end in one that is up to 0.1 eV per atom above the lowest, with another gap and another ranking of the magnetic orders.", "r²SCAN puts the filled 5f levels of plutonium too high and the empty ones too low, which can close a gap.", "r²SCAN can give a metal moments that are too large, or that the real one lacks, and can choose the wrong order."], "caution": "The crystal's structure or ground state is in some doubt; see the notes after the results.", "values": {"plasma_frequency_eV": 0.92, "rms_fermi_velocity_1e5_m_per_s": 1.42, "resistivity_times_mean_free_path_1e-16_ohm_m2": 86.5, "lowest_plasma_frequency_eV": 0.29, "highest_plasma_frequency_eV": 1.47, "resistivity_times_mean_free_path_along_best_axis_1e-16_ohm_m2": 35.7, "resistivity_times_mean_free_path_along_worst_axis_1e-16_ohm_m2": 722}, "structure": {"cell": {"a": 3.994, "b": 16.967, "c": 12.495}, "sites": [["Pb", "4a", 0, 0.097, 0], ["Pb", "4a", 0, 0.1195, 0.3367], ["Cu", "4a", 0, 0.4384, 0.2318], ["Pu", "4a", 0, 0.1983, 0.6374], ["S", "4a", 0, 0.0406, 0.646], ["S", "4a", 0, 0.2909, 0.9949], ["S", "4a", 0, 0.3065, 0.2783], ["S", "4a", 0, 0.3546, 0.6599], ["S", "4a", 0, 0.4983, 0.8915]], "relaxed_in": "r²SCAN", "starting_structure": "a calculated one from the Alexandria database"}, "ground_state": {"method": "r²SCAN", "program": "dft", "energy_above_hull_meV_per_atom": 65, "magnetic_order": "antiferromagnetic", "kind_of_order_is_decided_in_this_method": false}, "notes_on_the_results": {"notes": ["The plasma frequency is 1.47 eV along a, 0.57 along b and 0.29 along c, with a root mean square of 0.92. On their own k-mesh, these sums have 0.38 states per eV and atom at the Fermi level.", "The resistivity times λ is 35.7 × 10⁻¹⁶ Ω m² along a, 188 along b and 722 along c, with a harmonic mean of 86.5.", "The remaining notes are on the crystal's structure and ground state.", "The ground state's moments on plutonium are the spins alone, without the orbital moments that spin–orbit coupling brings. The real moments on plutonium, and their order, may be quite different, or they may vanish.", "The magnetic order is undecided, since the lowest states are too close to rank with confidence."]}, "run_times": {"this_property": ["r²SCAN single point with band energies, 8 runs (18 atoms, 240 k-points, spin-polarised): from 3.9 min (bands at 56 k-points) to 38 min (bands at 320 k-points) on 16 vCPUs, summing to 1.9 h.", "BoltzTraP2, band interpolation and Boltzmann transport, 3 runs (18 atoms, 16 bands): from 3 s (56 irreducible k-points) to 6 s (389 irreducible k-points) on 4 vCPUs (AMD EPYC), summing to 12 s.", "Together these used 31 vCPU-hours."]}}